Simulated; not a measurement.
{"formula": "Bi2O2(SO3)", "space_group": "P1", "property": "band gap under pressure", "method": {"name": "r²SCAN, from cells of slightly less and more volume with the shape and atoms relaxed, at 0 K", "program": "dft", "known_error": "In our tests of r²SCAN on nine mostly stiff crystals without moments, the gap's dE/d ln V was on average 1.0 eV from the measured one and its dE/dP 7 meV per GPa, though a soft crystal's error per GPa can be many times that."}, "notes": ["The slopes leave out spin–orbit coupling, which can change them.", "The remaining notes are on the crystal's structure and ground state.", "With spin–orbit coupling a gap in r²SCAN is usually too narrow, so it needn't be nearer the real one than the gap without."], "caution": "Some of these results are doubtful; see the notes after them.", "values": {"gap_slope_with_pressure_meV_per_GPa": -18.3, "gap_slope_with_log_volume_eV": 0.87, "least_direct_gap_slope_with_log_volume_eV": -2.62, "hydrostatic_bulk_modulus_GPa": 47.4}, "structure": {"cell": {"a": 4.154, "b": 4.244, "c": 6.966, "alpha": 105.49, "beta": 99.94, "gamma": 91.96}, "sites": [["Bi", "1a", 0, 0, 0], ["Bi", "1a", 0.4468, 0.3031, 0.6461], ["S", "1a", 0.7728, 0.5713, 0.3531], ["O", "1a", 0.1379, 0.5208, 0.3791], ["O", "1a", 0.5254, 0.8237, 0.8094], ["O", "1a", 0.644, 0.3762, 0.128], ["O", "1a", 0.7464, 0.9236, 0.355], ["O", "1a", 1.0029, 0.3303, 0.8113]], "relaxed_in": "r²SCAN", "starting_structure": "a calculated one from the Alexandria database"}, "ground_state": {"method": "r²SCAN", "program": "dft", "energy_above_hull_meV_per_atom": 102, "band_gap_eV": 2.52, "band_gap_with_spin_orbit_eV": 1.9, "magnetic_order": "none"}, "notes_on_the_results": {"notes": ["With 2% less and more volume (steps of 0.02 in ln V), and the shape and atoms relaxed, the pressure changes by +1.00 and −0.90 GPa, which is a bulk modulus of 47.4 GPa. Each 1% of volume changes a by 0.33%, b by 0.36% and c by 0.24%, and the angles too.", "The r²SCAN gap changes by −19 meV when squeezed and by +16 meV when stretched, so dE/d ln V is 0.87 eV and dE/dP is −18.3 meV per GPa.", "The least direct gap changes by +55 meV when squeezed and by −50 meV when stretched, so its dE/d ln V is −2.62 eV and its dE/dP is 55.4 meV per GPa.", "A slope of under 1 eV in the volume is within the method's error, so even its sign is unsure.", "The remaining notes are on the crystal's structure and ground state.", "Without spin–orbit coupling, a wide gap in r²SCAN of an oxide of Bi is typically within about 10% of the measured edge of absorption."]}, "run_times": {"this_property": ["r²SCAN relaxation in a fixed cell, 11 runs (8 atoms, 378 k-points): from 12 s (1 step) to 60 s (9 steps) on 16 vCPUs (AMD EPYC), summing to 6.1 min.", "r²SCAN single point with band energies, 3 runs (8 atoms, 90 k-points): from 19 s (bands at 115 k-points) to 22 s (bands at 152 k-points) on 4 vCPUs (AMD EPYC), summing to 63 s.", "Together these used 1.7 vCPU-hours."]}}